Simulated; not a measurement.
{"formula": "LiNb2O5", "space_group": "Cmcm", "property": "plasma frequency and Fermi velocity", "method": {"name": "r²SCAN", "program": "The DFT code and BoltzTraP2 26.3.1", "known_error": "In our tests on 28 metals, its plasma frequencies missed the measured ones by 13% in the median and were mostly too high, most of all in the magnets Fe and FeSn, at 1.7 and 2.6 times the measured."}, "notes": ["BoltzTraP2 interpolated the bands from 484 irreducible k-points. The sums over the Fermi surface are at 300 K, without spin–orbit coupling. The plasma frequency is Drude's, unscreened. All electrons are taken to have one mean free path λ, which isn't calculated. Correlations that make electrons heavier are left out."], "caution": "Some of these results are doubtful; see the notes after them.", "values": {"plasma_frequency_eV": 1.89, "rms_fermi_velocity_1e5_m_per_s": 3.51, "resistivity_times_mean_free_path_1e-16_ohm_m2": 48.6, "lowest_plasma_frequency_eV": 0.26, "highest_plasma_frequency_eV": 3.19, "resistivity_times_mean_free_path_along_best_axis_1e-16_ohm_m2": 17.1, "resistivity_times_mean_free_path_along_worst_axis_1e-16_ohm_m2": null}, "structure": {"cell": {"a": 3.88, "b": 9.902, "c": 10.427}, "sites": [["Li", "4c", 0, 0.1774, 0.25], ["Nb", "8f", 0, 0.1374, 0.5741], ["O", "4c", 0, 0.7908, 0.25], ["O", "8f", 0, 0.0435, 0.1136], ["O", "8f", 0, 0.3149, 0.0533]], "relaxed_in": "r²SCAN", "starting_structure": "a calculated one from the Alexandria database"}, "ground_state": {"method": "r²SCAN", "program": "dft", "energy_above_hull_meV_per_atom": 50, "magnetic_order": "none"}, "notes_on_the_results": {"notes": ["The plasma frequency is 3.19 eV along a, 0.72 along c and 0.26 along b, with a root mean square of 1.89.", "The resistivity times λ is 17.1 × 10⁻¹⁶ Ω m² along a, 339 along c and 2300 along b, with a harmonic mean of 48.6. A product of over 999 isn't given as a value, since it is only rough, and the k-mesh's noise can make it far too low.", "Its free electrons move almost only along one direction. Such a metal often opens a gap by a Peierls distortion, which needs a larger cell or less symmetry than the relaxation allows."]}, "run_times": {"this_property": ["r²SCAN single point with band energies, 5 runs (16 atoms, 240 k-points): from 8 s (bands at 78 k-points) to 18 s (bands at 320 k-points) on 16 vCPUs (AMD EPYC), summing to 69 s.", "BoltzTraP2, band interpolation and Boltzmann transport, 3 runs (16 atoms, 3 bands): from 2 s (78 irreducible k-points) to 4 s (484 irreducible k-points) on 4 vCPUs (AMD EPYC), summing to 9 s.", "Together these used 19 vCPU-minutes."]}}